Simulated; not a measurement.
{"formula": "KRe4O8F13", "space_group": "C2", "property": "electric field gradients and quadrupole couplings", "method": {"name": "r²SCAN+rVV10", "program": "dft", "known_error": "In our tests on 74 crystals, 83 quadrupole couplings of various elements lay typically 10% from the measured ones, and within 25% four times in five, though small ones can be far off."}, "notes": ["The gradients are for atoms at rest. Vzz is the tensor's principal value of largest size. A coupling is the size of eQVzz/h, for the isotope's tabulated quadrupole moment Q (Stone, IAEA, INDC(NDS)-0833, 2021). A site's number counts its element's sites in the structure's order. The gradients are calculated with harder PAW data than usual, which can change the gradients at elements other than Re by about a tenth.", "Spin–orbit coupling is left out, which can move the gradients at and beside Re. In our tests it moved some heavy elements' by next to nothing, and Bi's in Bi₂Se₃ by over half.", "The remaining notes are on the crystal's structure and ground state.", "The gap of a halide in r²SCAN+rVV10 is typically 25 to 35% too narrow, by our tests."], "caution": "The crystal's structure or ground state is in some doubt; see the notes after the results.", "structure": {"cell": {"a": 27.065, "b": 4.909, "c": 5.348, "beta": 95.62}, "sites": [["K", "2a", 0, 0.0536, 0], ["Re", "4c", 0.0759, 0.4692, 0.5584], ["Re", "4c", 0.1971, 0.0056, 0.1139], ["O", "4c", 0.0816, 0.2992, 0.2875], ["O", "4c", 0.1327, 0.5985, 0.6317], ["O", "4c", 0.1453, 0.8232, 0.1329], ["O", "4c", 0.1829, 0.3031, 0.2419], ["F", "2b", 0, 0.3188, 0.5], ["F", "4c", 0.0448, 0.6, 0.8456], ["F", "4c", 0.0464, 0.7755, 0.4042], ["F", "4c", 0.0826, 0.1565, 0.7575], ["F", "4c", 0.1859, 0.1021, 0.7804], ["F", "4c", 0.2327, 0.6833, -0.0533], ["F", "4c", 0.2352, 0.8654, 0.3859]], "relaxed_in": "r²SCAN+rVV10", "starting_structure": "a calculated one from the Materials Project"}, "values": {"sites": {"K": {"Vzz_1e21_V_per_m2": -0.48, "asymmetry": 0.76, "isotope": "39K", "quadrupole_coupling_size_MHz": 0.694, "highest_NQR_line_MHz": 0.379}, "Re1": {"Vzz_1e21_V_per_m2": -34.0, "asymmetry": 0.23, "Vzz_axis": "towards a neighbouring O", "isotope": "187Re", "quadrupole_coupling_size_MHz": 1594, "highest_NQR_line_MHz": 473}, "Re2": {"Vzz_1e21_V_per_m2": 15.3, "asymmetry": 0.31, "Vzz_axis": "at 39° to its shortest bond (to O)", "isotope": "187Re", "quadrupole_coupling_size_MHz": 720, "highest_NQR_line_MHz": 212}, "O1": {"Vzz_1e21_V_per_m2": 7.61, "asymmetry": 0.56, "isotope": "17O", "quadrupole_coupling_size_MHz": 4.71, "highest_NQR_line_MHz": 1.34}, "O2": {"Vzz_1e21_V_per_m2": 6.72, "asymmetry": 0.25, "isotope": "17O", "quadrupole_coupling_size_MHz": 4.16, "highest_NQR_line_MHz": 1.23}, "O3": {"Vzz_1e21_V_per_m2": 5.72, "asymmetry": 0.16, "isotope": "17O", "quadrupole_coupling_size_MHz": 3.54, "highest_NQR_line_MHz": 1.06}, "O4": {"Vzz_1e21_V_per_m2": 6.04, "asymmetry": 0.1, "isotope": "17O", "quadrupole_coupling_size_MHz": 3.74, "highest_NQR_line_MHz": 1.12}, "F1": {"Vzz_1e21_V_per_m2": 10.9, "asymmetry": 0.35}, "F2": {"Vzz_1e21_V_per_m2": 9.34, "asymmetry": 0.18}, "F3": {"Vzz_1e21_V_per_m2": 12.3, "asymmetry": 0.14}, "F4": {"Vzz_1e21_V_per_m2": 12.2, "asymmetry": 0.26}, "F5": {"Vzz_1e21_V_per_m2": 12.3, "asymmetry": 0.07}, "F6": {"Vzz_1e21_V_per_m2": 12.7, "asymmetry": 0.27}, "F7": {"Vzz_1e21_V_per_m2": 12.2, "asymmetry": 0.13}}}, "ground_state": {"method": "r²SCAN+rVV10", "program": "dft", "energy_above_hull_meV_per_atom": 2, "magnetic_order": "none"}, "notes_on_the_results": {"notes": ["By Löwdin's projections, Re1's d orbitals hold 4.36 electrons, and dxy + dx²−y² − (dxz + dyz)/2 − dz² is −0.09, with z along the axis of Vzz; Re2's d orbitals hold 4.37 electrons, and dxy + dx²−y² − (dxz + dyz)/2 − dz² is −0.02, with z along the axis of Vzz. These counts move charge from anions to cations, so they compare only between sites with like neighbours, and to about 0.03 electron. A positive imbalance makes Vzz more positive, but uneven p orbitals, which aren't counted, often outweigh it.", "The remaining notes are on the crystal's structure and ground state.", "The crystal's relaxation moved far from the starting structure."]}, "run_times": {"this_property": ["r²SCAN+rVV10 single point with electric field gradients (26 atoms, 100 k-points, 800 eV cutoff): 94 s on 16 vCPUs (Intel Xeon).", "r²SCAN+rVV10 single point (26 atoms, 100 k-points): 45 s on 16 vCPUs (Intel Xeon).", "Together these used 37 vCPU-minutes."]}}